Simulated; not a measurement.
{"formula": "CsCl", "space_group": "Pm-3m", "property": "an insulator's gap by GW with its levels iterated, and r²SCAN's screening held", "method": {"name": "evGW₀, starting from the crystal as relaxed in r²SCAN+rVV10", "program": "VASP 6.6.1; our DFT code", "as_run": ["evGW₀, by VASP on top of our DFT code's G₀W₀, on the structure that r²SCAN+rVV10 relaxed in our DFT code, without spin–orbit coupling or phonons. The levels in G are iterated, while the orbitals and the screening stay r²SCAN's."], "by_quantity": ["band gap, least direct gap: evGW₀"], "in_general": "The quasiparticle levels are put back into the Green's function until they reproduce themselves, while the orbitals and the screening stay r²SCAN's. That suits s and p semiconductors, and fails where r²SCAN's bands are poor. Spin–orbit coupling and phonons are left out. On nine simple solids it missed measured gaps, with phonons' effect removed, by 0.1 eV on average and 0.4 at worst. Our DFT code calculates the first step and VASP the further cycles. Our own scripts extrapolate the first step in plane waves and k-points, add the cycles' change, and interpolate onto denser bands."}, "notes": ["evGW₀, by VASP on top of our DFT code's G₀W₀, on the structure that r²SCAN+rVV10 relaxed in our DFT code, without spin–orbit coupling or phonons. The levels in G are iterated, while the orbitals and the screening stay r²SCAN's.", "Convergence: the first step is our DFT code's, extrapolated in its k-mesh and basis. What the cycles add to it is VASP's, on 32 k-points with the screening cut off at 100 eV. The numerical error is about ±0.08 eV, its largest part from the first step's extrapolations."], "values": {"band_gap_by_evGW₀_in_eV": 8.74, "least_direct_gap_by_evGW₀_in_eV": 8.74}, "structure": {"cell": {"a": 4.085}, "sites": [["Cs", "1a", 0, 0, 0], ["Cl", "1b", 0.5, 0.5, 0.5]], "relaxed_in": "r²SCAN+rVV10", "starting_structure": "a measured one from the Crystallography Open Database"}, "notes_on_the_results": {"notes": ["Band gap by evGW₀: 8.74 eV, direct, at Γ.", "Between the two edge states r²SCAN gives a gap of 5.87 eV, one step of GW from it gives 8.40 and evGW₀ gives 8.74.", "One step keeps only the share Z of the correction, 0.81 at the top and 0.87 at the bottom, and iterating the levels restores part of the rest."], "on_the_method": {"caveats": ["The numerical error is about ±0.08 eV, its largest part from the first step's extrapolations."], "uncertainty_of_the_calculation": {"band gap": "0.08 eV"}}}, "run_times": {"this_calculation": ["Our DFT code, G₀W₀@r²SCAN quasiparticle energies with their ground state, 5 runs (2 atoms): from 7 s (2×2×2 k-mesh, 163 bands, 100 eV screening cutoff) to 7.4 min (2×2×2 k-mesh, 1,246 bands, 400 eV screening cutoff) on 4 vCPUs (Intel Xeon), summing to 10 min.", "Our DFT code, G₀W₀@r²SCAN quasiparticle energies with their ground state (2 atoms, 2×2×2 k-mesh, 2,283 bands, 600 eV screening cutoff): 4.5 min on 16 vCPUs (Intel Xeon).", "Our DFT code, r²SCAN+rVV10 single point with band energies (2 atoms, 128 k-points, bands at 10 k-points): 2 s on 4 vCPUs (Intel Xeon)."]}}